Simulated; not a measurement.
{"material": "amorphous SiO₂/largely crystalline HfO₂ with an oxide layer of 75% La and 25% Nb", "family": "dipole layers between amorphous silica and largely crystalline hafnia", "design": {"dopant": "Nb", "codopant": "La", "share": 75}, "added_cations_1e14_per_cm2": {"La": 5.44, "Nb": 1.81}, "method": "Learned potentials made this structure. NEP89 quenched the two films, and PET-MAD relaxed them, and then, with every mass set to 25 u, melted the middle of the stack at 5000 K, held it at 3200 K for 4.5 ps, cooled it to 1400 K in 9 ps and then to 100 K, and relaxed it. r²SCAN at 500 eV (PAW, Γ point, dipole correction) then relaxed it for up to 12 steps, towards 0.12 eV/Å. Atoms tagged 0 stayed where the potentials put them, and those tagged 2 moved as one body. The undoped stacks' and crystalline oxides' values were calculated beforehand in the DFT code, with the same PAW files. A threshold shift is the vacuum step of a blank, which is the same stack with a layer of HfO₂, less this stack's.", "check_against_measurements": "This method missed its check: for six elements, differences between mean shifts were 0.32 V off, where 0.25 was allowed and predicting no change gives 0.44. That supports a large change's direction, and not its size. The other quantities are unchecked. No measured shift was compared for Nb.", "limits": "There is no silicon channel, gate metal or fixed charge, and the layer was put at the interface by hand. The potentials have no explicit long-range electrostatics. PET-MAD's energies favour large dipoles more than r²SCAN's do, so it probably exaggerates differences between layers. The slab's free faces can set its gap. The melt's height is fixed by an assumed volume for each oxide, which the added thickness mostly repeats.", "note": "This is one small glass. Its step scatters from glass to glass by 0.6 to 1.2 V, depending on the layer, so only the mean of many is a prediction. A state's shares are as the DFT code divides it among the atoms, and another division would give other shares.", "zero_of_the_shifts": "The blank only adds HfO₂ to HfO₂, which should shift nothing, yet its vacuum step lies 0.26 ± 0.05 V from that of the stack with no layer, for an unknown cause. So the zero of these shifts is unsure by about that much, and those from the blank were mostly more negative than the measured ones.", "threshold_shift_of_all_cells_V": {"mean": -0.548, "standard_error": 0.065, "cells": 128, "mean_from_the_stack_with_no_layer": -0.283}, "r2SCAN": {"vacuum_step_hafnia_less_silica_eV": -0.946, "slab_gap_eV": 3.487, "highest_filled_state_shares": {"Si": 0.0, "O": 0.95, "Hf": 0.05, "Nb": 0.0, "La": 0.0}, "lowest_empty_state_shares": {"Si": 0.0, "O": 0.31, "Hf": 0.02, "Nb": 0.59, "La": 0.08}, "threshold_shift_V": -0.971, "largest_force_left_eV_per_angstrom": 0.101, "dopants": {"La": {"effective_coordination_number": 6.12, "oxygen_bond_angstrom": 2.465, "share_of_its_oxygens_on_Si": 0.63, "share_of_its_oxygens_on_Hf": 0.37}, "Nb": {"effective_coordination_number": 4.69, "oxygen_bond_angstrom": 1.922, "share_of_its_oxygens_on_Si": 0.0, "share_of_its_oxygens_on_Hf": 0.56}}, "Si_O_Si_bridges": 40, "oxygens_on_one_Si": 16, "O_O_bonds": 0}, "structure_from_the_learned_potentials": {"cell_angstrom": [10.5, 10.5, 30.0], "elements": "Si Si O O Si O Si O O O O O Si O O O Si O O O O Si O O Si O O O O O Si O O O O O O Si O O Si O O O Si O O O O O O Si O Si O O O Si O Si Si O Si Si Si Si Si O Si O Si O O O O Hf O Hf O O Hf O O Hf Hf Hf O Hf Hf O Hf O O O O O O O O Hf Hf O O O Hf Hf O Hf O O O O O Hf O O Hf Hf O O O Hf O O O O O Hf O O O Hf Hf O O O O Hf Hf Hf O O O O Nb O La Nb La O O O O O La O O La O La O O La O O O", "tags": "1110110010101001010011110011100110001110111001110010000001111010000001102221222211111211211112222121222122122211211222111121112111222122112121211111111111111111111111", "positions_angstrom": [[2.485, 8.232, 13.695], [7.517, 6.861, 16.484], [9.56, 7.666, 10.172], [8.092, 8.083, 7.927], [0.109, 2.464, 9.192], [3.129, 1.032, 10.94], [3.524, 4.917, 7.952], [3.116, 3.634, 7.008], [10.314, 5.778, 14.683], [4.098, 6.416, 5.46], [6.046, 4.805, 10.457], [0.769, 2.7, 6.031], [0.809, 5.685, 13.449], [2.774, 8.664, 6.43], [2.64, 6.227, 7.593], [8.345, 4.358, 11.345], [5.498, 5.743, 6.092], [0.228, 3.642, 10.28], [1.29, 6.825, 5.504], [4.812, 10.078, 6.024], [3.226, 8.767, 12.374], [4.576, 8.342, 11.586], [4.368, 6.795, 11.036], [4.187, 4.173, 12.022], [6.309, 0.128, 6.218], [5.06, 5.32, 7.599], [6.138, 4.809, 14.112], [1.289, 7.246, 13.204], [3.511, 4.7, 9.557], [6.863, 2.955, 7.662], [2.055, 2.389, 6.987], [5.149, 1.607, 9.488], [8.663, 8.587, 12.807], [10.346, 6.828, 7.846], [1.585, 2.335, 8.545], [8.13, 5.674, 8.94], [8.537, 1.276, 12.222], [7.508, 5.491, 10.449], [0.82, 2.613, 18.25], [6.619, 6.899, 6.036], [8.645, 0.779, 10.709], [7.623, 1.782, 9.91], [7.394, 6.981, 11.102], [3.594, 10.123, 8.459], [2.75, 7.057, 6.199], [0.027, 5.504, 12.034], [5.783, 8.402, 12.636], [4.847, 9.512, 10.501], [6.418, 1.572, 5.459], [9.166, 7.465, 5.605], [6.524, 0.73, 13.807], [3.431, 10.082, 6.853], [10.021, 4.987, 6.094], [7.791, 7.989, 6.319], [2.642, 0.963, 6.489], [6.151, 4.342, 5.485], [6.517, 0.387, 7.803], [6.943, 4.257, 15.416], [10.067, 1.111, 9.933], [4.109, 0.342, 9.858], [4.463, 5.184, 10.792], [9.66, 3.036, 8.014], [9.965, 4.061, 11.642], [9.029, 7.041, 8.766], [10.364, 6.546, 6.234], [6.956, 3.012, 6.028], [6.589, 1.735, 8.689], [8.534, 3.008, 5.632], [9.867, 3.431, 6.44], [6.178, 7.044, 17.369], [8.452, 8.263, 11.235], [7.341, 9.453, 5.766], [5.985, 7.428, 24.535], [8.377, 9.177, 22.527], [3.178, 0.427, 24.482], [5.339, 4.045, 18.482], [5.656, 2.178, 22.724], [9.794, 0.424, 23.013], [5.984, 0.428, 24.535], [3.128, 9.179, 22.525], [0.08, 7.464, 18.557], [9.638, 4.082, 20.848], [1.5, 6.031, 19.329], [3.324, 2.181, 20.432], [0.418, 4.24, 19.355], [7.129, 9.177, 24.112], [9.469, 9.257, 18.701], [7.969, 10.203, 17.36], [4.543, 7.428, 23.008], [7.859, 5.296, 16.235], [2.994, 9.435, 20.408], [4.462, 3.996, 20.838], [6.984, 7.267, 20.433], [5.656, 5.677, 22.723], [3.127, 2.179, 22.526], [0.736, 0.424, 24.538], [3.127, 5.681, 22.526], [9.519, 5.645, 18.772], [8.426, 3.929, 24.487], [8.25, 5.593, 20.389], [1.881, 5.675, 24.113], [5.985, 3.929, 24.536], [0.406, 9.176, 22.725], [2.832, 3.822, 16.593], [7.13, 5.677, 24.113], [1.88, 2.176, 24.113], [7.304, 7.532, 15.033], [7.13, 2.177, 24.113], [0.735, 3.926, 24.541], [3.176, 3.928, 24.481], [6.971, 4.42, 19.459], [1.984, 3.82, 20.512], [8.377, 2.179, 22.529], [6.917, 9.179, 13.989], [5.259, 9.642, 15.313], [3.177, 7.428, 24.484], [9.793, 7.425, 23.013], [4.544, 3.929, 23.009], [4.059, 7.49, 20.812], [1.308, 8.886, 19.492], [3.604, 1.026, 16.242], [3.159, 5.572, 20.433], [0.405, 5.676, 22.726], [4.07, 9.055, 18.736], [1.433, 0.279, 17.381], [9.541, 7.438, 20.755], [0.404, 2.176, 22.728], [5.525, 7.72, 19.124], [1.027, 7.738, 16.882], [4.335, 0.439, 20.91], [0.737, 7.426, 24.538], [1.882, 9.174, 24.112], [9.793, 3.925, 23.014], [4.506, 2.375, 14.086], [8.426, 7.428, 24.488], [8.426, 0.426, 24.486], [6.547, 1.087, 16.78], [8.344, 9.065, 20.445], [4.544, 0.429, 23.01], [0.233, 0.399, 19.033], [5.655, 9.178, 22.722], [9.554, 0.196, 20.805], [8.377, 5.68, 22.528], [9.168, 1.094, 17.84], [5.341, 1.024, 15.374], [5.739, 3.881, 16.493], [2.474, 2.48, 12.62], [2.047, 2.144, 16.698], [2.939, 9.141, 16.609], [8.15, 9.736, 10.561], [1.895, 0.774, 20.204], [8.498, 9.978, 15.384], [4.156, 2.478, 18.667], [3.407, 7.406, 14.753], [3.929, 5.085, 14.921], [4.41, 5.799, 18.822], [7.746, 3.012, 14.785], [10.087, 8.018, 14.991], [2.068, 4.684, 13.607], [6.341, 2.881, 12.581], [8.792, 7.637, 17.098], [6.884, 9.407, 18.993], [9.425, 1.563, 14.399], [10.435, 2.998, 12.749], [1.7, 9.402, 14.5], [1.173, 2.074, 15.096]]}, "structure_after_r2SCAN": {"cell_angstrom": [10.5, 10.5, 30.0], "elements": "Si Si O O Si O Si O O O O O Si O O O Si O O O O Si O O Si O O O O O Si O O O O O O Si O O Si O O O Si O O O O O O Si O Si O O O Si O Si Si O Si Si Si Si Si O Si O Si O O O O Hf O Hf O O Hf O O Hf Hf Hf O Hf Hf O Hf O O O O O O O O Hf Hf O O O Hf Hf O Hf O O O O O Hf O O Hf Hf O O O Hf O O O O O Hf O O O Hf Hf O O O O Hf Hf Hf O O O O Nb O La Nb La O O O O O La O O La O La O O La O O O", "tags": "1110110010101001010011110011100110001110111001110010000001111010000001102221222211111211211112222121222122122211211222111121112111222122112121211111111111111111111111", "positions_angstrom": [[2.491, 8.298, 13.584], [7.572, 6.973, 16.406], [9.565, 7.685, 10.155], [8.092, 8.083, 7.927], [0.103, 2.426, 9.174], [3.122, 1.061, 10.906], [3.524, 4.917, 7.952], [3.116, 3.634, 7.008], [10.279, 5.87, 14.534], [4.098, 6.416, 5.46], [6.048, 4.815, 10.429], [0.769, 2.7, 6.031], [0.805, 5.768, 13.324], [2.774, 8.664, 6.43], [2.64, 6.227, 7.593], [8.346, 4.37, 11.33], [5.498, 5.743, 6.092], [0.22, 3.57, 10.29], [1.29, 6.825, 5.504], [4.812, 10.078, 6.024], [3.245, 8.814, 12.267], [4.609, 8.386, 11.512], [4.401, 6.839, 10.958], [4.2, 4.251, 12.022], [6.309, 0.128, 6.218], [5.06, 5.32, 7.599], [6.187, 4.925, 14.031], [1.294, 7.322, 13.08], [3.51, 4.712, 9.554], [6.863, 2.955, 7.662], [2.055, 2.389, 6.987], [5.133, 1.647, 9.448], [8.683, 8.62, 12.758], [10.346, 6.828, 7.846], [1.585, 2.335, 8.545], [8.13, 5.674, 8.94], [8.633, 1.239, 12.212], [7.507, 5.501, 10.44], [0.872, 2.731, 18.16], [6.619, 6.899, 6.036], [8.649, 0.759, 10.694], [7.604, 1.779, 9.932], [7.405, 6.984, 11.089], [3.594, 10.123, 8.459], [2.75, 7.057, 6.199], [0.062, 5.546, 11.893], [5.812, 8.441, 12.562], [4.905, 9.573, 10.455], [6.418, 1.572, 5.459], [9.166, 7.465, 5.605], [6.502, 0.793, 13.693], [3.431, 10.082, 6.853], [10.021, 4.987, 6.094], [7.791, 7.989, 6.319], [2.642, 0.963, 6.489], [6.151, 4.342, 5.485], [6.517, 0.387, 7.803], [6.965, 4.38, 15.351], [10.044, 1.052, 9.85], [4.112, 0.377, 9.836], [4.474, 5.224, 10.766], [9.66, 3.036, 8.014], [9.965, 4.092, 11.613], [9.029, 7.041, 8.766], [10.364, 6.546, 6.234], [6.956, 3.012, 6.028], [6.589, 1.735, 8.689], [8.534, 3.008, 5.632], [9.867, 3.431, 6.44], [6.254, 7.164, 17.314], [8.448, 8.277, 11.201], [7.341, 9.453, 5.766], [6.068, 7.605, 24.422], [8.461, 9.354, 22.415], [3.261, 0.604, 24.37], [5.401, 4.208, 18.438], [5.739, 2.355, 22.611], [9.878, 0.601, 22.9], [6.068, 0.605, 24.422], [3.211, 9.356, 22.413], [0.148, 7.621, 18.467], [9.741, 4.267, 20.739], [1.564, 6.194, 19.23], [3.388, 2.343, 20.316], [0.495, 4.398, 19.228], [7.212, 9.354, 24.0], [9.526, 9.41, 18.606], [8.035, 10.286, 17.245], [4.626, 7.605, 22.895], [7.917, 5.407, 16.155], [3.074, 9.606, 20.29], [4.534, 4.167, 20.712], [7.072, 7.423, 20.342], [5.739, 5.854, 22.61], [3.21, 2.356, 22.413], [0.819, 0.601, 24.426], [3.21, 5.858, 22.413], [9.584, 5.807, 18.66], [8.509, 4.106, 24.374], [8.335, 5.757, 20.28], [1.964, 5.852, 24.0], [6.068, 4.106, 24.424], [0.489, 9.353, 22.612], [2.833, 3.947, 16.51], [7.213, 5.854, 24.0], [1.964, 2.352, 24.0], [7.326, 7.632, 14.96], [7.213, 2.354, 24.001], [0.818, 4.103, 24.428], [3.259, 4.104, 24.368], [7.058, 4.571, 19.377], [2.057, 3.988, 20.385], [8.46, 2.356, 22.416], [6.938, 9.262, 13.9], [5.286, 9.72, 15.231], [3.26, 7.605, 24.371], [9.876, 7.602, 22.9], [4.627, 4.106, 22.896], [4.148, 7.658, 20.716], [1.376, 9.051, 19.392], [3.668, 1.128, 16.188], [3.217, 5.746, 20.326], [0.488, 5.852, 22.614], [4.134, 9.194, 18.625], [1.483, 0.392, 17.265], [9.629, 7.61, 20.654], [0.488, 2.353, 22.615], [5.603, 7.877, 19.044], [1.076, 7.848, 16.784], [4.404, 0.608, 20.8], [0.82, 7.602, 24.425], [1.965, 9.351, 23.999], [9.876, 4.102, 22.901], [4.526, 2.458, 14.024], [8.509, 7.605, 24.375], [8.51, 0.603, 24.373], [6.603, 1.16, 16.684], [8.422, 9.229, 20.344], [4.628, 0.606, 22.897], [0.298, 0.552, 18.908], [5.738, 9.355, 22.61], [9.63, 0.37, 20.685], [8.46, 5.856, 22.415], [9.258, 1.188, 17.597], [5.382, 1.103, 15.295], [5.761, 4.059, 16.439], [2.469, 2.543, 12.57], [2.115, 2.25, 16.612], [2.987, 9.232, 16.498], [8.108, 9.735, 10.52], [1.977, 0.931, 20.06], [8.529, 10.068, 15.26], [4.23, 2.624, 18.561], [3.414, 7.479, 14.646], [3.956, 5.167, 14.788], [4.459, 5.958, 18.727], [7.704, 3.08, 14.75], [10.114, 8.105, 14.879], [2.063, 4.78, 13.51], [6.362, 2.942, 12.533], [8.834, 7.787, 17.007], [6.945, 9.553, 18.906], [9.464, 1.679, 14.432], [10.423, 3.095, 12.775], [1.722, 9.479, 14.385], [1.276, 2.14, 14.985]]}, "run_times": ["melt and quench of 2 cells with the learned potential PET-MAD, 64 runs (166 atoms): 2,450 to 6,468 s each on 4 vCPUs (AMD EPYC, Intel Xeon).", "r²SCAN relaxation, 128 runs (166 atoms): 124 to 1,191 s each on 16 vCPUs (AMD EPYC, Intel Xeon).", "HSE06 single point, 4 runs (166 atoms): 526 to 824 s each on 16 vCPUs (AMD EPYC, Intel Xeon)."]}